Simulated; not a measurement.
{"formula": "CsDyMo2O8", "space_group": "P2/c", "property": "band gap under pressure", "method": {"name": "r²SCAN, from cells of slightly less and more volume with the shape and atoms relaxed, at 0 K", "program": "our DFT code", "known_error": "In our tests of r²SCAN on nine mostly stiff crystals without moments, the gap's dE/d ln V was on average 1.0 eV from the measured one and its dE/dP 7 meV per GPa, though a soft crystal's error per GPa can be many times that; none of those tests used our PAW files with 4f in the core."}, "notes": ["With 4f held in the core, the band edges are those of the other electrons, and the real crystal may have a 4f level between them.", "The remaining notes are on the crystal's structure and ground state.", "Dy is calculated as trivalent, with its 4f electrons held in the core, so their moment and levels are left out. Its PAW file is pslibrary's, regenerated with an added f projector that was set by agreement with VASP.", "The gap in r²SCAN is usually too narrow, but the 4f levels that are left out, above all Pr's and Tb's, can really lie inside a wide gap, and make the real one narrower still."], "caution": "Some of these results are doubtful; see the notes after them.", "values": {"gap_slope_with_pressure_meV_per_GPa": -4.4, "gap_slope_with_log_volume_eV": 0.16, "least_direct_gap_slope_with_log_volume_eV": null, "hydrostatic_bulk_modulus_GPa": 36.3}, "structure": {"cell": {"a": 9.664, "b": 5.029, "c": 7.977, "beta": 93.07}, "sites": [["Cs", "2e", 0, 0.062, 0.25], ["Dy", "2f", 0.5, 0.9987, 0.25], ["Mo", "4g", 0.3066, 0.479, 0.4871], ["O", "4g", 0.1423, 0.3879, 0.9741], ["O", "4g", 0.3162, 0.2596, 0.3132], ["O", "4g", 0.3161, 0.2635, 0.6639], ["O", "4g", 0.4343, 0.2494, 0.9958]], "relaxed_in": "r²SCAN", "starting_structure": "a calculated one from the Materials Project"}, "ground_state": {"method": "r²SCAN", "program": "our DFT code", "energy_above_hull_meV_per_atom": 0, "band_gap_eV": 3.93, "magnetic_order_without_4f_moments": "none"}, "notes_on_the_results": {"notes": ["With 2% less and more volume (steps of 0.02 in ln V), and the shape and atoms relaxed, the pressure changes by +0.80 and −0.66 GPa, which is a bulk modulus of 36.3 GPa. Each 1% of volume changes a by 0.58%, b by 0.08% and c by 0.35%, and the angles too.", "The r²SCAN gap changes by −2 meV when squeezed and by +4 meV when stretched, so dE/d ln V is 0.16 eV and dE/dP is −4.4 meV per GPa.", "The least direct gap changes by −11 meV when squeezed and by +1 meV when stretched. Those make no single slope. The squeezed side alone gives a dE/d ln V of 0.56 eV and the stretched side 0.07, and neither counts as a result.", "A slope of under 1 eV in the volume is within the method's error, so even its sign is unsure."]}, "run_times": {"this_property": ["Our DFT code, r²SCAN relaxation in a fixed cell, 7 runs (24 atoms, 96 k-points): from 16 s to 65 s (both of those: 3 steps) on 16 vCPUs, summing to 3.5 min.", "Our DFT code, r²SCAN single point with band energies, 3 runs (24 atoms): from 10 s (24 k-points, bands at 33 k-points) to 25 s (32 k-points, bands at 57 k-points) on 16 vCPUs, summing to 46 s.", "Together these used 69 vCPU-minutes."]}}